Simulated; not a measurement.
{"formula": "KCrP2O5S2", "space_group": "C2", "property": "band gap", "method": {"name": "HSE06, without phonons or spin–orbit coupling", "program": "dft", "known_error": "In our tests on 44 magnetic insulators of 3d metals, HSE06 missed the measured gap, mostly an edge of absorption, by 0.7 eV on average, and was usually too wide."}, "notes": ["Excitations within a partly filled d shell can absorb light far below this gap.", "Coordinates of k are in the reciprocal axes of the conventional cell.", "The remaining notes are on the crystal's structure and ground state.", "r²SCAN can choose the wrong magnetic order, or give one to a crystal that really has none."], "caution": "The crystal's structure or ground state is in some doubt; see the notes after the results.", "structure": {"cell": {"a": 7.349, "b": 8.786, "c": 6.448, "beta": 79.52}, "sites": [["K", "2a", 0, 0, 0], ["Cr", "2b", 0, 0.2697, 0.5], ["P", "4c", 0.1783, 0.5931, 0.5705], ["O", "2b", 0, 0.6708, 0.5], ["O", "4c", 0.1274, 0.4308, 0.6344], ["O", "4c", 0.1572, 0.112, 0.6103], ["S", "4c", 0.2518, 0.2252, 0.2005]], "relaxed_in": "r²SCAN", "starting_structure": "a calculated one from the Open Quantum Materials Database"}, "values": {"band_gap_eV": 3.82, "gap_type": "direct", "valence_top_at": "zone-boundary point k = (0, 1, 0)", "conduction_bottom_at": "zone-boundary point k = (0, 1, 0)", "least_direct_gap_eV": 3.82}, "ground_state": {"method": "r²SCAN", "program": "dft", "energy_above_hull_meV_per_atom": 43, "band_gap_eV": 2.47, "magnetic_order": "ferromagnetic", "kind_of_order_is_decided_in_this_method": false}, "notes_on_the_results": {"notes": ["Both edges belong to the majority spin.", "The remaining notes are on the crystal's structure and ground state.", "The crystal's relaxation moved far from the starting structure.", "The magnetic order is undecided, since the lowest states are too close to rank with confidence.", "The gap depends on the order: in r²SCAN and on the same k-points, another state, with opposed spins and no net moment, has a gap that is 0.15 eV wider."]}, "run_times": {"this_property": ["HSE06 single point with band energies (11 atoms, 42 k-points, bands at 6 k-points, spin-polarised): 52 s on 16 vCPUs (Intel Xeon)."]}}